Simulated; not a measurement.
{"formula": "Ra2OCl2", "space_group": "Ibam", "property": "relaxed structure and formation energy", "method": {"name": "r²SCAN+rVV10", "program": "dft", "known_error": "On compounds with a large volume per atom in our tests, it missed measured formation enthalpies by 0.06 eV per atom and volumes by 1.7% on average."}, "notes": ["A learned potential took the relaxation's first steps, and DFT finished it. No distortion of lower symmetry was looked for, except any that an order of spins or orbitals brings, so the crystal may be unstable against one.", "The values with spin–orbit coupling rest on a further run, with no atom moved. All the others leave it out.", "The hull is built from a list of measured and predicted phases of these elements, in the same method. Most of those were relaxed by a learned potential and then loosely by DFT, which in a few left the potential's cell as it was.", "The formation energy is relative to bcc Ra, O₂ molecules and Cl₂ molecules.", "Our list of phases has no other structure of this formula, so none was compared.", "Nearly all the compounds of Ra from which the hull is built are copies of like elements' compounds, so a missing competing phase is likelier than usual.", "Radium has no stable isotope, so this crystal is radioactive.", "The gap in r²SCAN+rVV10 is typically 20 to 30% too narrow, by our tests.", "With spin–orbit coupling a gap in r²SCAN+rVV10 is usually too narrow, so it needn't be nearer the real one than the gap without."], "values": {"formation_energy_eV_per_atom": -2.863, "energy_above_hull_meV_per_atom": 0, "cohesive_energy_eV_per_atom": 4.63, "band_gap_eV": 3.35, "gap_is_direct": false, "least_direct_gap_eV": 3.44, "density_g_per_cm3": 5.81, "volume_Å3_per_atom": 30.82, "magnetic_order": "none", "formation_energy_with_spin_orbit_eV_per_atom": -2.862, "band_gap_with_spin_orbit_eV": 3.25, "least_direct_gap_with_spin_orbit_eV": 3.36, "dimensions_of_bonding": 3, "is_polar": false, "nearest_neighbours_Å": {"Ra–O": 2.56, "Ra–Cl": 3.28}, "neighbours": {"Ra": "2 O at 2.56 Å (80° apart) and 5 Cl at 3.28 to 3.52 Å [1 more Cl at 4.04 Å]", "O": "4 Ra at 2.56 Å", "Cl": "5 Ra at 3.28 to 3.52 Å"}, "shortest_distances_of_other_pairs_Å": {"Ra–Ra": 3.91}, "lowest_mixture_of_other_formulas": [{"formula": "Ra4OCl6", "space_group": "P6_3mc", "share_of_atoms": 0.733, "formation_energy_eV_per_atom": -2.956, "structure_is_by_analogy": true}, {"formula": "RaO", "space_group": "P6_3/mmc", "share_of_atoms": 0.267, "formation_energy_eV_per_atom": -2.607, "structure_is_by_analogy": true}], "energy_above_that_mixture_meV_per_atom": 0}, "structure": {"cell": {"a": 7.311, "b": 12.788, "c": 6.592}, "sites": [["Ra", "8j", 0.1979, 0.1027, 0], ["O", "4a", 0, 0, 0.25], ["Cl", "8j", 0.1499, 0.3573, 0]], "relaxed_in": "r²SCAN+rVV10", "before_relaxation": {"source": "a guess, made by putting other elements into another crystal's structure, with its cell estimated from like compounds, by learned potentials and a fit to DFT's volumes", "space_group": "Ibam", "cell": {"a": 7.379, "b": 12.903, "c": 6.747}, "sites": [["Ra", "8j", 0.1978, 0.1049, 0], ["O", "4a", 0, 0, 0.25], ["Cl", "8j", 0.1514, 0.3559, 0]]}}, "notes_on_the_results": {"notes": ["Through its 2 O and 5 Cl, Ra shares faces with 2 Ra, edges with 6 Ra, and corners with 8 Ra.", "The relaxed crystal is itself among the listed phases, one built by analogy with a form of Ba₂OBr₂.", "No moments survive from a start with parallel spins.", "The band gap is indirect, from a point near k = (0.43, 0.08, 0.03) to Γ. The least direct gap lies at Γ. Here k is in the reciprocal axes of the conventional cell."]}, "run_times": {"relaxation_and_ground_state": ["The learned potential PET-MAD, first guess at the structure, which DFT may not use (10 atoms): 23 s on 4 vCPUs (Intel Xeon).", "r²SCAN+rVV10 single point, 3 runs (10 atoms): from 13 s (3×3×3 k-mesh) to 57 s (32 k-points, spin-polarised) on 4 vCPUs, summing to 88 s.", "r²SCAN+rVV10 relaxation (10 atoms, 32 k-points, 9 steps): 3.0 min on 4 vCPUs (Intel Xeon).", "r²SCAN+rVV10 single point with band energies (10 atoms, 32 k-points, bands at 60 k-points): 12 s on 16 vCPUs (Intel Xeon).", "r²SCAN+rVV10 single point with band energies (10 atoms, 32 k-points, bands at 11 k-points): 16 s on 4 vCPUs (AMD EPYC).", "r²SCAN+rVV10+SOC single point with band energies, 2 runs (10 atoms, 3×3×3 k-mesh): 48 s (bands at 11 k-points) and 5.1 min (with a search for the band edges over many further k-points) on 16 vCPUs (Intel Xeon).", "Together these used 2.0 vCPU-hours."]}}